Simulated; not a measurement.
{"formula": "Ca3BiN", "space_group": "Pm-3m", "property": "point defect", "of": {"defect": "Nd on Ca's site"}, "method": {"name": "HSE06 supercell at one k-point, with the atoms held where r²SCAN left them after a search in PBEsol, and corrected for its size, with the 4f electrons of Nd held in the core, as many as Nd³⁺ has", "program": "VASP 6.6.1, with our DFT code for the band gap and the permittivities, and pydefect 0.10.1 for the correction", "known_error": "This sort of defect wasn't checked systematically, but donors' levels deeper than 0.1 eV were 0.3 eV from measured ones on average, and anion vacancies' 0.5 eV; any level at which the 4f shell of Nd gains or loses an electron is missing, and so is any charge that needs one."}, "notes": ["Charges from +1 to −1 were calculated, in a supercell of 50 atoms whose images lie 10.9 Å apart. There, at one mean-value k-point, away from Γ, VASP relaxed nine defect structures with PBEsol, and then, with r²SCAN, the best at each charge that the defect held. A relaxation stops, often at its first step in the second functional, once it is predicted to gain under 4 meV more in the first or 8 meV in the second, and that gain is counted. One that runs out of steps may have up to 50 meV left. The size correction (after Kumagai and Oba) uses a static permittivity of 24.", "Only the nearest neighbours are listed, so longer bonds may be left out.", "A shallow level's depth isn't the hybrid's own, since the model takes its mass and permittivity from the study in r²SCAN.", "The remaining notes are on the crystal's structure and ground state.", "The ground state's two gaps alone don't show whether spin–orbit coupling has inverted the bands.", "Without spin–orbit coupling, the gap in r²SCAN of a compound of Pb, Bi or Po can be far wider than the real one, as it is in PbTe and Bi₂Te₃.", "With spin–orbit coupling a gap in r²SCAN is usually too narrow, unless the bands are inverted, so it needn't be nearer the real one than the gap without."], "caution": "Some of these results are doubtful; see the notes after them.", "values": {"host_band_gap_eV": 1.05, "stable_charges": [1, 0], "transition_levels": [{"charges": "+1/0", "above_valence_band_eV": 1.05, "below_conduction_band_eV": 0.0, "kind": "shallow donor"}]}, "structure": {"cell": {"a": 4.885}, "sites": [["Ca", "3c", 0, 0.5, 0.5], ["Bi", "1a", 0, 0, 0], ["N", "1b", 0.5, 0.5, 0.5]], "relaxed_in": "r²SCAN", "starting_structure": "a measured one from the Crystallography Open Database"}, "ground_state": {"method": "r²SCAN", "program": "our DFT code", "energy_above_hull_meV_per_atom": 0, "magnetic_order": "none"}, "notes_on_the_results": {"notes": ["VASP then ran HSE06 on two of the defect's structures and on the perfect cell, with the atoms held. Those are the states that were stable in r²SCAN or might become so, and the hybrid hasn't tested any other charge. The valence-band top is the perfect cell's highest level, moved by r²SCAN's step from its k-point to the true top, and the gap of 1.1 eV is HSE06's by our DFT code. These values leave out spin–orbit coupling, which narrows the ground state's gap by 0.34 eV.", "As the Fermi level rises through the gap, the defect's charge goes from +1 to 0. (+1/0) is shallow: no deeper state of its electron was found, and a hydrogen-like model with a calculated band mass of 0.32 free-electron masses binds it by under 0.01 eV. No negative state was found to be stable in the gap.", "Counting from the valence-band top, the study from r²SCAN's energies, in the same gap, has (+1/0) shallow, under 0.01 eV from the conduction-band bottom by a hydrogen-like model.", "At a charge of +1, it has 2 N at 2.41 Å and 4 Bi at 3.43 Å, where Ca had 2 N at 2.44 Å and 4 Bi at 3.45 Å.", "The 4f electrons of Nd are held in the core, so any band edge, level or trapping that they would bring is left out. At a charge of −1 the extra electrons spread widely from each of the search's usual starting structures that settled in PBEsol, whose conduction band lies too low. So three distorted starting structures were relaxed again at a k-point where that band lies 0.39 eV higher. None gave a settled structure with those electrons localised in the gap. A DX centre isn't ruled out."]}, "run_times": {"this_property": ["Our DFT code, HSE06 single point (5 atoms, 128 k-points): 8 s on 16 vCPUs (AMD EPYC).", "Our DFT code, r²SCAN single point with band energies (5 atoms, 256 k-points, bands at 4 k-points): 8 s on 4 vCPUs (Intel Xeon).", "Our DFT code, r²SCAN DFPT Γ-point phonons, permittivity and Born charges with their ground state (5 atoms, 500 k-points, 2,916-point k-mesh for the density and further k-points of its own for the field's response): 59 s on 4 vCPUs (AMD EPYC 9R45).", "pydefect, finite-size charge corrections, 10 runs: 2 to 3 s each on 4 vCPUs, summing to 21 s.", "Its runs, timed or not, include those on the perfect crystal, and the semilocal search for the defect's structures."]}}